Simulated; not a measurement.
{"series": "Guests making the same hops into vacancies of amorphous TiSi: hop 4, between sites of Ti", "what_changes": "the guest", "about": "These values are gathered from the members' own records, and the series may have further members that aren't given here. A pair of members is compared in the methods that have both. The methods disagree on it if two put it in opposite orders, each by more than any stated margin, and it's otherwise too close to tell if one is within that margin. Signs are counted likewise. A percentage is null where the mean size is within the margin. Agreement between methods doesn't show that they're right.", "quantities": [{"quantity": "the energy of putting the guest on that site, against both elements, in eV", "methods_and_checks": ["Plane-wave PAW DFT, on paths that a learned potential proposed, in cells of 100 to 120 atoms that learned potentials quenched. The other methods are single points on them, and PBEsol's and RPBE's are scaled to their own volumes. This sort of host hasn't been checked. In metallic glasses, changes between guests in the main method's mean activation over the host's own atom missed those in measured activation energies of diffusion by 105% of their size. Sites differ, and one guest's barriers in one host scatter by a median 60% of their mean."], "members": [{"member": "Li", "r²SCAN": 1.07, "PBEsol": 1.16, "RPBE": 0.99}, {"member": "Be", "r²SCAN": 2.47, "PBEsol": 2.48, "RPBE": 2.31}, {"member": "B", "note": "With no vacancy beside it, the guest slid 2.2 Å off the site.", "r²SCAN": 2.53, "PBEsol": 2.71, "RPBE": 2.41}, {"member": "Na", "r²SCAN": 1.8, "PBEsol": 2.02, "RPBE": 1.86}, {"member": "Mg", "r²SCAN": 1.16, "PBEsol": 1.17, "RPBE": 1.07}, {"member": "Al", "r²SCAN": 1.42, "PBEsol": 1.27, "RPBE": 1.24}, {"member": "Si", "r²SCAN": 2.0, "PBEsol": 1.72, "RPBE": 1.78}, {"member": "P", "note": "With no vacancy beside it, the guest slid 1.1 Å off the site.", "r²SCAN": 1.63, "PBEsol": 1.51, "RPBE": 1.56}, {"member": "Cr"}, {"member": "Mn"}, {"member": "Co"}, {"member": "Ni"}, {"member": "Cu", "PBEsol": 2.0, "RPBE": 1.8}, {"member": "Zn", "r²SCAN": 1.8, "PBEsol": 1.73, "RPBE": 1.61}, {"member": "Ga", "r²SCAN": 1.64, "PBEsol": 1.46, "RPBE": 1.45}, {"member": "Ge", "r²SCAN": 1.93, "PBEsol": 1.63, "RPBE": 1.69}, {"member": "Y", "r²SCAN": -0.32, "PBEsol": -0.32, "RPBE": -0.31}, {"member": "Zr", "r²SCAN": -0.55, "PBEsol": -0.54, "RPBE": -0.51}, {"member": "Nb", "r²SCAN": 0.31, "PBEsol": 0.3, "RPBE": 0.3}, {"member": "Mo", "r²SCAN": 1.01, "PBEsol": 1.02, "RPBE": 0.9}, {"member": "Ru", "r²SCAN": 0.15, "PBEsol": 0.19, "RPBE": 0.06}, {"member": "Rh", "r²SCAN": -0.24, "PBEsol": -0.23, "RPBE": -0.32}, {"member": "Pd", "PBEsol": 0.84, "RPBE": 0.72}, {"member": "Ag", "r²SCAN": 2.03, "PBEsol": 1.89, "RPBE": 1.82}, {"member": "In", "r²SCAN": 1.85, "PBEsol": 1.77, "RPBE": 1.83}, {"member": "Sn", "r²SCAN": 1.87, "PBEsol": 1.67, "RPBE": 1.71}, {"member": "Sb", "r²SCAN": 2.12, "PBEsol": 1.81, "RPBE": 1.93}, {"member": "La", "r²SCAN": 0.46, "PBEsol": 0.41, "RPBE": 0.35}, {"member": "Hf", "r²SCAN": -0.29, "PBEsol": -0.29, "RPBE": -0.26}, {"member": "Ta", "r²SCAN": 0.61, "PBEsol": 0.56, "RPBE": 0.57}, {"member": "W", "r²SCAN": 1.56, "PBEsol": 1.52, "RPBE": 1.42}, {"member": "Re", "r²SCAN": 0.96, "PBEsol": 0.98, "RPBE": 0.87}, {"member": "Ir", "r²SCAN": -0.18, "PBEsol": -0.09, "RPBE": -0.23}, {"member": "Pt", "RPBE": 0.52}, {"member": "Au", "r²SCAN": 1.64, "PBEsol": 1.51, "RPBE": 1.45}, {"member": "Bi", "r²SCAN": 2.67, "PBEsol": 2.32, "RPBE": 2.43}]}, {"quantity": "the guest's binding to the vacancy, positive where they attract, in eV", "methods_and_checks": ["Plane-wave PAW DFT, on paths that a learned potential proposed, in cells of 100 to 120 atoms that learned potentials quenched. The other methods are single points on them, and PBEsol's and RPBE's are scaled to their own volumes. This sort of host hasn't been checked. In metallic glasses, changes between guests in the main method's mean activation over the host's own atom missed those in measured activation energies of diffusion by 105% of their size. Sites differ, and one guest's barriers in one host scatter by a median 60% of their mean."], "members": [{"member": "Li", "r²SCAN": 0.06, "PBEsol": 0.09, "RPBE": 0.06}, {"member": "Be", "note": "The guest's places with and without the vacancy are 1.9 Å apart, so the difference between two sites would count as binding."}, {"member": "B", "note": "The guest's places with and without the vacancy are 1.9 Å apart, so the difference between two sites would count as binding."}, {"member": "Na", "r²SCAN": 0.36, "PBEsol": 0.4, "RPBE": 0.38}, {"member": "Mg", "r²SCAN": 0.08, "PBEsol": 0.13, "RPBE": 0.09}, {"member": "Al", "r²SCAN": -0.3, "PBEsol": -0.28, "RPBE": -0.28}, {"member": "Si", "r²SCAN": -0.29, "PBEsol": -0.35, "RPBE": -0.27}, {"member": "P", "note": "Its record lists a doubt.", "r²SCAN": -0.05, "PBEsol": -0.1, "RPBE": -0.04}, {"member": "Cr"}, {"member": "Mn"}, {"member": "Co"}, {"member": "Ni"}, {"member": "Cu", "note": "The guest's places with and without the vacancy are 1.1 Å apart, so the difference between two sites might count as binding."}, {"member": "Zn", "note": "The pair falls from its start with hardly any barrier, so that is no resting place."}, {"member": "Ga", "r²SCAN": -0.32, "PBEsol": -0.32, "RPBE": -0.27}, {"member": "Ge", "r²SCAN": -0.25, "PBEsol": -0.3, "RPBE": -0.22}, {"member": "Y", "note": "Its record lists a doubt.", "PBEsol": 0.5, "RPBE": 0.45}, {"member": "Zr", "r²SCAN": 0.14, "PBEsol": 0.15, "RPBE": 0.13}, {"member": "Nb", "r²SCAN": 0.07, "PBEsol": 0.04, "RPBE": 0.05}, {"member": "Mo", "r²SCAN": -0.17, "RPBE": -0.18}, {"member": "Ru", "note": "Its record lists a doubt.", "r²SCAN": -0.43, "PBEsol": -0.58}, {"member": "Rh", "note": "Its record lists a doubt.", "r²SCAN": -0.28, "PBEsol": -0.34, "RPBE": -0.36}, {"member": "Pd", "RPBE": -0.09}, {"member": "Ag", "note": "The pair falls from its start with hardly any barrier, so that is no resting place."}, {"member": "In", "r²SCAN": -0.12, "PBEsol": -0.09, "RPBE": -0.07}, {"member": "Sn", "r²SCAN": -0.23, "PBEsol": -0.2, "RPBE": -0.16}, {"member": "Sb", "r²SCAN": -0.13, "PBEsol": -0.14, "RPBE": -0.08}, {"member": "La", "r²SCAN": 0.9, "PBEsol": 0.85, "RPBE": 0.83}, {"member": "Hf", "r²SCAN": 0.08, "PBEsol": 0.1, "RPBE": 0.08}, {"member": "Ta", "r²SCAN": 0.04, "PBEsol": 0.01, "RPBE": 0.02}, {"member": "W", "r²SCAN": -0.17, "PBEsol": -0.1, "RPBE": -0.18}, {"member": "Re", "note": "Its record lists a doubt.", "r²SCAN": -0.34, "PBEsol": -0.45, "RPBE": -0.4}, {"member": "Ir", "note": "Its record lists a doubt.", "r²SCAN": -0.5, "PBEsol": -0.5, "RPBE": -0.47}, {"member": "Pt", "note": "Its record lists a doubt.", "PBEsol": 0.43, "RPBE": 0.33}, {"member": "Au", "note": "The pair falls from its start with hardly any barrier, so that is no resting place."}, {"member": "Bi", "r²SCAN": 0.05, "PBEsol": 0.03, "RPBE": 0.09}]}, {"quantity": "the hop's barrier, in eV", "methods_and_checks": ["Plane-wave PAW DFT, on paths that a learned potential proposed, in cells of 100 to 120 atoms that learned potentials quenched. The other methods are single points on them, and PBEsol's and RPBE's are scaled to their own volumes. This sort of host hasn't been checked. In metallic glasses, changes between guests in the main method's mean activation over the host's own atom missed those in measured activation energies of diffusion by 105% of their size. Sites differ, and one guest's barriers in one host scatter by a median 60% of their mean."], "members": [{"member": "Li", "r²SCAN": 0.23, "PBEsol": 0.25, "RPBE": 0.2}, {"member": "Be", "note": "Its record lists a doubt.", "r²SCAN": 0.34, "PBEsol": 0.15, "RPBE": 0.3}, {"member": "B", "note": "Its record lists a doubt.", "r²SCAN": 1.47, "PBEsol": 1.54, "RPBE": 1.38}, {"member": "Na", "note": "From both sites the guest relaxed to within 1 Å of one place, so it makes no hop between them."}, {"member": "Mg", "r²SCAN": 0.31, "PBEsol": 0.34, "RPBE": 0.29}, {"member": "Al", "r²SCAN": 0.18, "PBEsol": 0.19, "RPBE": 0.17}, {"member": "Si", "r²SCAN": 0.34, "PBEsol": 0.23, "RPBE": 0.29}, {"member": "P", "note": "Its record lists a doubt.", "r²SCAN": 0.36, "PBEsol": 0.33, "RPBE": 0.3}, {"member": "Ti", "r²SCAN": 1.08, "PBEsol": 1.18, "RPBE": 1.02}, {"member": "Cr"}, {"member": "Mn"}, {"member": "Co"}, {"member": "Ni"}, {"member": "Cu", "r²SCAN": 0.09, "PBEsol": 0.03, "RPBE": 0.07}, {"member": "Zn", "note": "The guest hardly rests at its start, as its path rises by under 0.05 eV, on the band or in the single points."}, {"member": "Ga", "r²SCAN": 0.08, "PBEsol": 0.05, "RPBE": 0.06}, {"member": "Ge", "r²SCAN": 0.32, "PBEsol": 0.31, "RPBE": 0.3}, {"member": "Y", "note": "Its record lists a doubt.", "r²SCAN": 1.03, "PBEsol": 1.05, "RPBE": 0.96}, {"member": "Zr", "r²SCAN": 1.17, "PBEsol": 1.27, "RPBE": 1.12}, {"member": "Nb", "r²SCAN": 1.27, "PBEsol": 1.39, "RPBE": 1.22}, {"member": "Mo", "r²SCAN": 1.16, "PBEsol": 1.3, "RPBE": 1.11}, {"member": "Ru", "note": "Its record lists a doubt.", "r²SCAN": 0.99, "PBEsol": 1.0, "RPBE": 0.93}, {"member": "Rh", "note": "Its record lists a doubt.", "r²SCAN": 1.18, "PBEsol": 1.29, "RPBE": 1.14}, {"member": "Pd", "r²SCAN": 0.29, "PBEsol": 0.4, "RPBE": 0.3}, {"member": "Ag", "note": "The guest hardly rests at its start, as its path rises by under 0.05 eV, on the band or in the single points."}, {"member": "In", "r²SCAN": 0.06, "PBEsol": 0.1, "RPBE": 0.08}, {"member": "Sn", "r²SCAN": 0.31, "PBEsol": 0.38, "RPBE": 0.32}, {"member": "Sb", "note": "From both sites the guest relaxed to within 1 Å of one place, so it makes no hop between them."}, {"member": "La", "note": "From both sites the guest relaxed to within 1 Å of one place, so it makes no hop between them."}, {"member": "Hf", "r²SCAN": 1.19, "PBEsol": 1.26, "RPBE": 1.11}, {"member": "Ta", "r²SCAN": 1.28, "PBEsol": 1.41, "RPBE": 1.23}, {"member": "W", "r²SCAN": 1.19, "PBEsol": 1.33, "RPBE": 1.14}, {"member": "Re", "note": "Its record lists a doubt.", "r²SCAN": 1.18, "PBEsol": 1.2, "RPBE": 1.11}, {"member": "Ir", "note": "Its record lists a doubt.", "r²SCAN": 0.97, "PBEsol": 1.15, "RPBE": 1.0}, {"member": "Pt", "note": "Its record lists a doubt.", "r²SCAN": 1.25, "PBEsol": 1.29, "RPBE": 1.06}, {"member": "Au", "note": "The guest hardly rests at its start, as its path rises by under 0.05 eV, on the band or in the single points."}, {"member": "Bi", "note": "From both sites the guest relaxed to within 1 Å of one place, so it makes no hop between them."}]}, {"quantity": "the energy of forming the vacancy beside the guest and making the hop, over that for the host's own atom, in eV", "methods_and_checks": ["Plane-wave PAW DFT, on paths that a learned potential proposed, in cells of 100 to 120 atoms that learned potentials quenched. The other methods are single points on them, and PBEsol's and RPBE's are scaled to their own volumes. This sort of host hasn't been checked. In metallic glasses, changes between guests in the main method's mean activation over the host's own atom missed those in measured activation energies of diffusion by 105% of their size. Sites differ, and one guest's barriers in one host scatter by a median 60% of their mean."], "members": [{"member": "Li", "r²SCAN": -0.92, "PBEsol": -1.03, "RPBE": -0.88}, {"member": "Be", "note": "The guest's places with and without the vacancy are 1.9 Å apart, so the difference between two sites would count as binding."}, {"member": "B", "note": "The guest's places with and without the vacancy are 1.9 Å apart, so the difference between two sites would count as binding."}, {"member": "Na", "note": "From both sites the guest relaxed to within 1 Å of one place, so it makes no hop between them."}, {"member": "Mg", "r²SCAN": -0.85, "PBEsol": -0.97, "RPBE": -0.82}, {"member": "Al", "r²SCAN": -0.61, "PBEsol": -0.71, "RPBE": -0.57}, {"member": "Si", "r²SCAN": -0.45, "RPBE": -0.47}, {"member": "P", "note": "Its record lists a doubt.", "r²SCAN": -0.67, "PBEsol": -0.75}, {"member": "Cr"}, {"member": "Mn"}, {"member": "Co"}, {"member": "Ni"}, {"member": "Cu", "note": "The guest's places with and without the vacancy are 1.1 Å apart, so the difference between two sites might count as binding."}, {"member": "Zn", "note": "The guest hardly rests at its start, as its path rises by under 0.05 eV, on the band or in the single points."}, {"member": "Ga", "PBEsol": -0.81, "RPBE": -0.69}, {"member": "Ge", "r²SCAN": -0.51, "PBEsol": -0.57}, {"member": "Y", "note": "Its record lists a doubt.", "r²SCAN": -0.54, "PBEsol": -0.63, "RPBE": -0.51}, {"member": "Zr", "r²SCAN": -0.06, "PBEsol": -0.07, "RPBE": -0.03}, {"member": "Nb", "PBEsol": 0.17, "RPBE": 0.14}, {"member": "Mo", "r²SCAN": 0.24, "PBEsol": 0.22, "RPBE": 0.27}, {"member": "Ru", "note": "Its record lists a doubt.", "r²SCAN": 0.34, "PBEsol": 0.39, "RPBE": 0.4}, {"member": "Rh", "note": "Its record lists a doubt.", "r²SCAN": 0.38, "PBEsol": 0.45, "RPBE": 0.47}, {"member": "Pd", "RPBE": -0.64}, {"member": "Ag", "note": "The guest hardly rests at its start, as its path rises by under 0.05 eV, on the band or in the single points."}, {"member": "In", "r²SCAN": -0.9, "PBEsol": -1.0, "RPBE": -0.88}, {"member": "Sn", "r²SCAN": -0.55, "RPBE": -0.54}, {"member": "Sb", "note": "From both sites the guest relaxed to within 1 Å of one place, so it makes no hop between them."}, {"member": "La", "note": "From both sites the guest relaxed to within 1 Å of one place, so it makes no hop between them."}, {"member": "Hf", "r²SCAN": 0.02, "PBEsol": -0.02, "RPBE": 0.01}, {"member": "Ta", "r²SCAN": 0.16, "PBEsol": 0.21, "RPBE": 0.18}, {"member": "W", "r²SCAN": 0.28, "PBEsol": 0.24, "RPBE": 0.29}, {"member": "Re", "note": "Its record lists a doubt.", "r²SCAN": 0.44, "PBEsol": 0.47}, {"member": "Ir", "note": "Its record lists a doubt.", "r²SCAN": 0.39, "PBEsol": 0.47, "RPBE": 0.44}, {"member": "Pt", "note": "Its record lists a doubt.", "r²SCAN": -0.25, "PBEsol": -0.32, "RPBE": -0.3}, {"member": "Au", "note": "The guest hardly rests at its start, as its path rises by under 0.05 eV, on the band or in the single points."}, {"member": "Bi", "note": "From both sites the guest relaxed to within 1 Å of one place, so it makes no hop between them."}]}]}